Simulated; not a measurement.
{"formula": "V5As3", "space_group": "Pnma", "property": "relaxed structure and formation energy", "method": {"name": "r²SCAN", "program": "dft", "known_error": "On magnetic metals in our tests, it missed measured formation enthalpies by 0.08 eV per atom and volumes by 2% on average. Its competing phases and elements may have used any of our builds. Put on one zero, their energies agreed within 0.13 meV per atom in nine of ten, but about one magnetic run in fifty ended in another state."}, "notes": ["A learned potential took the relaxation's first steps, and DFT finished it. No distortion of lower symmetry was looked for, except any that an order of spins or orbitals brings, so the crystal may be unstable against one.", "The hull is built from a list of measured and predicted phases of these elements, in the same method. Most of those were relaxed by a learned potential and then loosely by DFT, which in a few left the potential's cell as it was.", "In our tests the cohesive energies of 22 transition metals missed by 0.4 eV per atom on average, and a compound carries its elements' errors in proportion.", "The states at the Fermi level are averaged over about 0.1 eV.", "A label such as V1 counts that element's sites, in the structure's order.", "The formation energy is relative to bcc V and black As (not its usual form).", "r²SCAN can give a metal moments that are too large, or that the real one lacks, and can choose the wrong order.", "r²SCAN's large moments on V made several metals' volumes over 5% too large in our tests."], "caution": "Some of these results are doubtful; see the notes after them.", "structure": {"cell": {"a": 9.552, "b": 7.669, "c": 6.559}, "sites": [["V", "4c", 0.0118, 0.25, 0.0358], ["V", "4c", 0.2497, 0.25, 0.2935], ["V", "4c", 0.2834, 0.25, 0.8487], ["V", "8d", 0.0723, 0.054, 0.7085], ["As", "4c", 0.4933, 0.25, 0.0776], ["As", "8d", 0.1712, 0.5171, 0.0726]], "relaxed_in": "r²SCAN", "before_relaxation": {"source": "a calculated one from the Materials Project", "space_group": "Pnma", "cell": {"a": 9.429, "b": 7.522, "c": 6.464}, "sites": [["V", "4c", 0.0096, 0.25, 0.0284], ["V", "4c", 0.2476, 0.25, 0.3012], ["V", "4c", 0.2784, 0.25, 0.8502], ["V", "8d", 0.0768, 0.0586, 0.705], ["As", "4c", 0.4892, 0.25, 0.0826], ["As", "8d", 0.1715, 0.5153, 0.074]]}}, "values": {"formation_energy_eV_per_atom": -0.573, "energy_above_hull_meV_per_atom": 25, "cohesive_energy_eV_per_atom": 4.57, "band_gap_eV": 0.0, "states_at_fermi_level_per_eV_per_atom": 0.35, "unenhanced_sommerfeld_coefficient_mJ_per_K2_per_mol_of_atoms": 0.83, "density_g_per_cm3": 6.63, "volume_Å3_per_atom": 15.01, "magnetic_order": "antiferromagnetic", "kind_of_order_is_decided_in_this_method": true, "net_moment_μB_per_formula_unit": 0.0, "dimensions_of_bonding": 3, "is_polar": false, "nearest_neighbours_Å": {"V–As": 2.5}, "neighbours": {"V1": "5 As (1 at 2.54, 2 at 2.56 and 2 at 2.60 Å) and 8 V at 2.68 to 3.33 Å", "V2": "6 As at 2.59 to 2.72 Å and 5 V at 2.74 to 2.94 Å [VAs₆ octahedron, angles 84 to 103°]", "V3": "5 As (1 at 2.50, 2 at 2.58 and 2 at 2.74 Å) and 7 V at 2.68 to 3.33 Å", "V4": "5 As at 2.52 to 2.75 Å and 7 V at 2.68 to 3.17 Å", "As1": "8 V at 2.50 to 2.72 Å", "As2": "9 V at 2.56 to 2.75 Å"}, "lowest_mixture_of_other_formulas": [{"formula": "V4As3", "space_group": "C2/m", "share_of_atoms": 0.7, "formation_energy_eV_per_atom": -0.629, "structure_is_from": "the Materials Project"}, {"formula": "V3As", "space_group": "Pm-3n", "share_of_atoms": 0.3, "formation_energy_eV_per_atom": -0.527, "structure_is_from": "the Materials Project"}], "energy_above_that_mixture_meV_per_atom": 25}, "notes_on_the_results": {"notes": ["Through its 5 to 6 As, each V shares faces with 1 to 5 V, edges with 6 to 11 V, and corners with 14 to 17 V (V–As–V 73 to 162°).", "Learned potentials relaxed some other structures of this formula and put them higher, and DFT didn't calculate them, so one may still be lower. The nearest is in space group I4/mcm, and is estimated to lie about 45 meV per atom higher.", "The relaxed crystal is itself among the listed phases, one from the Materials Project, and the Materials Project or the COD lists a sample in its space group.", "A non-collinear magnetic order, of which none was calculated, is likely to be lower.", "In its magnetic order, a distortion shifts atoms by up to 0.07 Å, which is averaged out in the structure that is given."]}, "run_times": {"relaxation_and_ground_state": ["The learned potential PET-OMat, first guess at the structure, which DFT may not use (32 atoms): 12 s on 4 vCPUs (Intel Xeon).", "r²SCAN single point (32 atoms, 24 k-points, spin-polarised): 6.2 min on 4 vCPUs (AMD EPYC).", "r²SCAN single point, 48 runs (32 atoms, 96 k-points, spin-polarised, light settings): 2.7 to 19 min each on 32 vCPUs (AMD EPYC), summing to 7.7 h.", "r²SCAN single point, 28 runs (32 atoms, 96 k-points, spin-polarised, light settings): 2.0 to 11 min each on 16 vCPUs (AMD EPYC), summing to 2.7 h.", "r²SCAN relaxation, 4 runs (spin-polarised): from 2.9 min (32 atoms, 80 k-points, 10 steps) to 11 min (64 atoms, 54 k-points, 7 steps) on 16 vCPUs (AMD EPYC), summing to 20 min.", "r²SCAN single point, 17 runs: from 16 s (32 atoms, 96 k-points, light settings) to 3.8 min (64 atoms, 96 k-points, spin-polarised) on 16 vCPUs (AMD EPYC), summing to 23 min.", "r²SCAN single point, with its SCF unconverged, 37 runs (32 atoms, 96 k-points, spin-polarised, light settings): 5.3 to 29 min each on 16 vCPUs (AMD EPYC), summing to 7.9 h.", "r²SCAN single point with band energies (64 atoms, 96 k-points, bands at 68 k-points, spin-polarised): 8.6 min on 16 vCPUs (AMD EPYC).", "Together these used 430 vCPU-hours."]}}